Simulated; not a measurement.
{"formula": "AgSiTeO6", "space_group": "C2/c", "property": "magnetic ground state among collinear orders", "method": {"name": "r²SCAN", "program": "dft", "known_error": "On insulators without a U in our tests, it told rightly whether a magnet has a net moment or is an antiferromagnet in 124 of 135, missed measured ordered moments by 0.4 μB on average, and gave an order to 9 of 22 that really have none. Its competing phases and elements may have used any of our builds. Put on one zero, their energies agreed within 0.13 meV per atom in nine of ten, but about one magnetic run in fifty ended in another state."}, "notes": ["The moments are spins alone, and a site's is that within a sphere whose radius is about 0.4 of its atom's shortest bond.", "A label such as O2 counts that element's sites, in the structure's order.", "The values with spin–orbit coupling rest on a further run, with no atom moved and the spins started along c. All the others leave it out."], "caution": "Some of these results are doubtful; see the notes after them.", "values": {"magnetic_order": "antiferromagnetic", "kind_of_order_is_decided_in_this_method": false, "net_moment_μB_per_formula_unit": 0.0, "site_moments_μB": {"Ag": [0.49, -0.49], "O2": [0.09, -0.09], "O1": [0.06, -0.06]}, "with_spin_orbit": {"sizes_of_spin_moments_μB": {"Ag": 0.49}}, "without_it_on_the_same_k_points": {"sizes_of_spin_moments_μB": {"Ag": 0.49}}, "list_of_orders_from_another_structure_or_filling": [{"order": "parallel spins", "energy_meV_per_magnetic_atom": 0}, {"order": "spins opposed in half of the Ag–Ag pairs at 4.80 Å and 2/3 at 4.94 Å", "energy_meV_per_magnetic_atom": 4.9}, {"order": "the ground state's order (spins opposed in all of the Ag–Ag pairs at 4.80 Å and 2/3 at 4.94 Å)", "energy_meV_per_magnetic_atom": 10.2}, {"order": "spins opposed in half of the Ag–Ag pairs at 4.80 Å and none at 4.94 Å", "energy_meV_per_magnetic_atom": 21}]}, "structure": {"cell": {"a": 4.928, "b": 8.588, "c": 9.678, "beta": 93.06}, "sites": [["Ag", "4a", 0, 0, 0], ["Si", "4e", 0, 0.3031, 0.25], ["Te", "4e", 0, 0.6387, 0.25], ["O", "8f", 0.1368, 0.4622, 0.3555], ["O", "8f", 0.1818, 0.1618, 0.3582], ["O", "8f", 0.216, 0.213, 0.8521]], "relaxed_in": "r²SCAN", "starting_structure": "a calculated one from the Alexandria database"}, "ground_state": {"method": "r²SCAN", "program": "dft", "energy_above_hull_meV_per_atom": 69}, "notes_on_the_results": {"notes": ["By their coarse meshes of k-points, the list's energies can be several meV off.", "The runs in the list of orders had another structure, spin state or filling of the orbitals than the ground state, so their energies don't measure the coupling of its spins.", "The crystal's relaxation began in space group P-31c with 18 atoms in the primitive cell, and didn't keep that symmetry.", "The magnetic order is undecided, since the states that were compared may fill their orbitals differently. The values are for the one that ends lowest. Spins are opposed in all of the Ag–Ag pairs at 4.84 Å and in none at 4.93 Å. The spins form alternating (011) layers, 3.2 Å apart.", "This is the lowest state found from nine collinear starts. The list's distances and energies, per Ag, are from rougher runs with fewer k-points, on the structure to which parallel spins first relaxed. With the two compared states relaxed and with the full k-points, this state lies 22 meV per Ag below parallel spins. The list leaves out further states, from +14.7 up.", "This order ends lower than in the list, after a relaxation that strains the crystal by up to 3.0% and shifts atoms by up to 0.28 Å.", "This order drops a symmetry axis through the Ag ions, whose partly filled d level can then take a filling of its orbitals that parallel spins may have missed. So its difference from parallel spins may not be a coupling of the spins, and the order is in doubt.", "Parallel spins gain 116 meV per Ag by a distortion that changes the crystal's symmetry, to which an opposed order led, and the comparison allows for that.", "Without a U, the gap in r²SCAN of a compound with moments on an open d shell can be several times too narrow."]}}